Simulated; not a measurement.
{"formula": "AgAlSiTe4", "space_group": "I-4", "property": "band gap", "method": {"name": "HSE06, without phonons or spin–orbit coupling, but for the values that name the coupling", "program": "dft", "known_error": "In our tests on 80 compounds of Cu or Ag, HSE06 missed the measured gap by 0.35 eV on average, and was usually too narrow."}, "notes": ["HSE06's band edges were sought on its k-mesh, at points where the ground state's bands lie at or near their edges, and where its own levels pointed to a narrower gap. So a place that symmetry doesn't fix is usually taken from those bands, and is only rough.", "The change that spin–orbit coupling makes to the gap is from HSE06 made self-consistent with it.", "Coordinates of k are in the reciprocal axes of the conventional cell."], "values": {"band_gap_eV": 1.79, "gap_type": "indirect", "valence_top_at": "Γ", "conduction_bottom_at": "zone-boundary point k = (0, 0, 1)", "least_direct_gap_eV": 2.43, "least_direct_gap_at": "near k = (0.14, 0, 1)", "band_gap_with_spin_orbit_eV": 1.52, "least_direct_gap_with_spin_orbit_eV": 2.19}, "structure": {"cell": {"a": 6.102, "c": 11.409}, "sites": [["Ag", "2a", 0, 0, 0], ["Al", "2c", 0, 0.5, 0.25], ["Si", "2b", 0, 0, 0.5], ["Te", "8g", 0.2169, 0.2472, 0.6352]], "relaxed_in": "r²SCAN+rVV10", "starting_structure": "a calculated one, made by putting other elements into a structure from the Materials Project or the Crystallography Open Database and relaxing it with the learned potential PET-OMat"}, "ground_state": {"method": "r²SCAN+rVV10", "program": "dft", "energy_above_hull_meV_per_atom": 0, "band_gap_eV": 1.37, "band_gap_with_spin_orbit_eV": 1.14, "magnetic_order": "none"}, "run_times": {"this_property": ["HSE06 single point with band energies, 2 runs (7 atoms): 11 s (16 k-points, bands at 1 k-point) and 42 s (75 k-points, bands at 10 k-points) on 16 vCPUs (AMD EPYC).", "HSE06+SOC single point with band energies (7 atoms, 16 k-points, bands at 1 k-point): 81 s on 16 vCPUs (AMD EPYC).", "Together these used 36 vCPU-minutes."]}}